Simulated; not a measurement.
{"formula": "MgV2O4", "space_group": "I4_1/a", "property": "lattice thermal conductivity", "of": {"temperature_K": 600}, "method": {"name": "the phonons' Boltzmann equation with three-phonon, four-phonon and isotope scattering but none by spins, and wave-like tunnelling between branches, on forces from r²SCAN+U", "program": "The DFT code, phono3py 4.13 and FourPhonon 1.3, with our own scripts for the force constants", "known_error": "In our test of r²SCAN near 300 K on 44 crystals that are bonded in three dimensions, it lay typically 13% above single crystals' measured values and 50% above polycrystals', and one in ten was off by a factor of 2. None of those was a metal or a magnet, or held hydrogen."}, "notes": ["The crystal is taken as perfectly ordered, and any mixing of its elements on one kind of site, as in a solid solution, would usually lower the conductivity, and greatly if their masses differ widely.", "The conductivity is a mean over directions, for the perfect lattice as it is at 0 K, whether or not that survives to this temperature.", "The force constants were fitted to the forces in 50 randomly displaced supercells, with Born charges found by perturbation theory with PBEsol+U, on the crystal as relaxed in that.", "The strongest bonds set the cubic forces' share, which says little of a loosely held atom.", "The carriers' medians are weighted by the heat that each mode carries, and that of the free path needn't be the product of the other two. These medians follow whichever modes still carry the heat, so more scattering can raise them.", "Branches are counted from the lowest at each wavevector.", "The phonons' mesh has 490 wavevectors, and a listed mode's share of the heat is that of all its equivalent wavevectors together. The modes nearest Γ also stand for the longer waves that the mesh misses, so their shares, and those of the lowest frequencies, depend on the mesh.", "Tunnelling between branches is in the conductivity, and is left out of the shares of the heat and of the medians. Tunnelling isn't calculated again for any figure in grains, with one isotope or without four-phonon scattering.", "The grains' walls are taken to scatter every phonon.", "The heat capacity and the diffusivity too are the vibrations' alone.", "Wavevectors q are in the reciprocal axes of the conventional cell.", "The remaining notes are on the crystal's structure and ground state.", "In our tests on oxides, the gap in r²SCAN with a U missed measured ones by 0.5 eV on average, and was about as often too wide as too narrow.", "r²SCAN+U can choose the wrong magnetic order, or give one to a crystal that really has none.", "With a U, an order of the d orbitals can distort a crystal far more than it really does."], "structure": {"origin_choice": 2, "cell": {"a": 5.991, "c": 8.342}, "sites": [["Mg", "4a", 0, 0.25, 0.125], ["V", "8d", 0, 0, 0.5], ["O", "16f", 0.0083, 0.0189, 0.7396]], "relaxed_in": "r²SCAN+U (U = 1 eV on V)", "starting_structure": "a measured one from the Crystallography Open Database"}, "values": {"conductivity_W_per_m_K": 15, "conductivity_by_axis_W_per_m_K": {"a": 15, "b": 15, "c": 15}, "isotopically_pure_conductivity_W_per_m_K": 15, "conductivity_in_100_nm_grains_W_per_m_K": 9.0, "lattice_thermal_diffusivity_mm2_per_s": 4.2, "isochoric_heat_capacity_MJ_per_m3_K": 3.56, "heat_carriers": {"median_free_path_nm": 59, "median_speed_km_per_s": 4.1, "median_lifetime_ps": 12, "percent_of_heat_capacity_that_carries_half_the_heat": 0.81}, "frequency_below_which_heat_is_carried_cm-1": {"50%": 92, "90%": 206}, "percent_of_heat_by_frequency_cm-1": {"0 to 50": 17, "50 to 100": 38, "100 to 150": 31, "150 to 200": 4, "200 to 250": 3, "250 to 300": 2, "300 to 350": 2, "over 350": 3}, "percent_of_heat_by_branch": {"1": 25, "2": 37, "3": 25, "4": 1, "5": 1, "6": 1, "7 to 42": 9}, "modes_that_carry_the_most_heat": [{"branch": 3, "at": "q = (1/7, 0, 1/5)", "equivalent_wavevectors": 8, "frequency_cm-1": 93, "speed_km_per_s": 7.9, "lifetime_ps": 18, "percent_of_heat": 5.7}, {"branch": 3, "at": "q = (1/7, 0, 0)", "equivalent_wavevectors": 4, "frequency_cm-1": 63, "speed_km_per_s": 7.8, "lifetime_ps": 26, "percent_of_heat": 4.6}, {"branch": 2, "at": "q = (1/7, 0, 0)", "equivalent_wavevectors": 4, "frequency_cm-1": 37, "speed_km_per_s": 4.6, "lifetime_ps": 69, "percent_of_heat": 4.2}, {"branch": 3, "at": "q = (1/7, 1/7, 1/5)", "equivalent_wavevectors": 8, "frequency_cm-1": 110, "speed_km_per_s": 7.4, "lifetime_ps": 11, "percent_of_heat": 2.7}, {"branch": 2, "at": "q = (1/7, 1/7, 1/5)", "equivalent_wavevectors": 8, "frequency_cm-1": 61, "speed_km_per_s": 4.4, "lifetime_ps": 29, "percent_of_heat": 2.5}, {"branch": 2, "at": "q = (1/7, 0, 1/5)", "equivalent_wavevectors": 8, "frequency_cm-1": 47, "speed_km_per_s": 4.2, "lifetime_ps": 29, "percent_of_heat": 2.5}, {"branch": 2, "at": "q = (0, 0, 1/5)", "equivalent_wavevectors": 2, "frequency_cm-1": 37, "speed_km_per_s": 4.6, "lifetime_ps": 68, "percent_of_heat": 2.1}, {"branch": 1, "at": "q = (0, 0, 1/5)", "equivalent_wavevectors": 2, "frequency_cm-1": 37, "speed_km_per_s": 4.6, "lifetime_ps": 68, "percent_of_heat": 2.1}], "heat_capacity_weighted_anharmonic_linewidth_percent_of_frequency": 1.8, "cubic_forces_at_classical_thermal_displacements_percent_of_harmonic": 23, "four_phonon_percent_of_heat_carrying_phonons_scattering": 7, "tunnelling_percent_of_conductivity": 4}, "ground_state": {"method": "r²SCAN+U", "program": "dft", "energy_above_hull_meV_per_atom": 0, "magnetic_order": "antiferromagnetic"}, "notes_on_the_results": {"notes": ["The forces are those of the antiferromagnetic state that was calculated, at 0 K. Its spins or orbitals then have less symmetry than the crystal, so the fit averages the force constants over their domains, and misses the harmonic forces by 2.6%. Heat that the spins carry is left out, and so is their scattering of phonons. That scattering would lower the lattice's part, above all where the spins are disordered. In our test at 300 K, MnF₂, MnO and MnTe, and NiO and Fe₂O₃ with a U, came out at 0.7 to 1.4 times their measured conductivities, but Cr₂O₃ at 3.4 times.", "The conductivity would be 7% higher without four-phonon scattering, and unchanged in the relaxation-time approximation.", "Our own correction for the longest sound waves, which phono3py's mesh samples poorly, gives 14% of the conductivity.", "A separate calculation of its harmonic spectrum, by frozen waves, found no imaginary mode at its own wavevectors.", "The remaining notes are on the crystal's structure and ground state.", "The crystal's relaxation began in space group Fd-3m with 14 atoms in the primitive cell, and didn't keep that symmetry."]}, "run_times": {"this_property": ["Drawing of randomly displaced supercells: 2 s on 4 vCPUs (AMD EPYC).", "r²SCAN+U single point, 49 runs (spin-polarised): from 2.6 min (112 atoms, 4 k-points) to 1.7 h (140 atoms, 12 k-points) on 16 vCPUs, summing to 11 h.", "r²SCAN+U single point, 5 runs (spin-polarised): from 8.4 min (84 atoms, 2×2×2 k-mesh) to 90 min (140 atoms, 2×2×2 k-mesh) on 32 vCPUs, summing to 3.8 h.", "r²SCAN+U single point, with its SCF unconverged, 4 runs (spin-polarised): from 6.2 min (84 atoms, 2×2×2 k-mesh) to 38 min (140 atoms, 2×2×2 k-mesh) on 16 vCPUs (AMD EPYC), summing to 85 min.", "PBEsol+U single point, 2 runs (28 atoms, 36 k-points, spin-polarised): 27 to 38 s each on 4 vCPUs (AMD EPYC).", "PBEsol+U search for the lowest filling of the orbitals (28 atoms, 8 k-points, spin-polarised, light settings): 93 s on 4 vCPUs (AMD EPYC).", "PBEsol+U relaxation, 2 runs (28 atoms, spin-polarised): 51 s (36 k-points, 8 steps) and 2.0 min (150 k-points, 2 steps) on 16 vCPUs.", "PBEsol+U single point with band energies, 2 runs (28 atoms, 150 k-points, spin-polarised): 78 s (bands at 24 k-points) and 1.7 min (bands at 54 k-points) on 16 vCPUs (AMD EPYC).", "PBEsol+U DFPT permittivity and Born charges with their ground state (28 atoms, 64 k-points, 64-point k-mesh for the field's response in a reduced basis, spin-polarised): 3.6 min on 16 vCPUs (AMD EPYC).", "phono3py and FourPhonon, phonon Boltzmann transport with three-phonon scattering and randomly sampled four-phonon processes, after a fit of force constants to given forces (14 atoms, 490 three-phonon q-points): 5.2 min on 16 vCPUs (AMD EPYC).", "Together these used 317 vCPU-hours."]}}